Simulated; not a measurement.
{"formula": "Ca2YSn9", "space_group": "P4/mmm", "property": "electric field gradients and quadrupole couplings", "method": {"name": "r²SCAN", "program": "dft", "known_error": "In our tests on 74 crystals, 83 quadrupole couplings of various elements lay typically 10% from the measured ones, and within 25% four times in five, though small ones can be far off."}, "notes": ["The gradients are for atoms at rest. Vzz is the tensor's principal value of largest size. A coupling is the size of eQVzz/h, for the isotope's tabulated quadrupole moment Q (Stone, IAEA, INDC(NDS)-0833, 2021). A site's number counts its element's sites in the structure's order.", "Spin–orbit coupling is left out, which can move the gradients at and beside Sn. In our tests it moved some heavy elements' by next to nothing, and Bi's in Bi₂Se₃ by over half.", "The remaining notes are on the crystal's structure and ground state.", "r²SCAN puts grey tin, the reference for Sn, about 0.1 eV per atom too far below white tin, the metal (against the real difference in Mehl et al., arXiv:2010.07168). So a metal's formation energy can be about 0.1 eV too high for each Sn atom, as our fit to measured intermetallics also finds, with a wide scatter. That changes its energy above the hull only where elemental Sn is a competing phase."], "caution": "Some of these results are doubtful; see the notes after them.", "structure": {"cell": {"a": 4.719, "c": 14.155}, "sites": [["Ca", "2g", 0, 0, 0.3318], ["Y", "1a", 0, 0, 0], ["Sn", "1c", 0.5, 0.5, 0], ["Sn", "2e", 0, 0.5, 0.5], ["Sn", "2h", 0.5, 0.5, 0.3346], ["Sn", "4i", 0, 0.5, 0.1659]], "relaxed_in": "r²SCAN", "starting_structure": "a calculated one from the Alexandria database"}, "values": {"sites": {"Ca": {"Vzz_1e21_V_per_m2": 0.16, "asymmetry": 0.0, "Vzz_axis": "along c", "isotope": "43Ca", "quadrupole_coupling_size_MHz": 0.155, "highest_NQR_line_MHz": 0.033}, "Y": {"Vzz_1e21_V_per_m2": -1.03, "asymmetry": 0.0}, "Sn1": {"Vzz_1e21_V_per_m2": 15.5, "asymmetry": 0.0}, "Sn2": {"Vzz_1e21_V_per_m2": 12.9, "asymmetry": 0.05}, "Sn3": {"Vzz_1e21_V_per_m2": 13.3, "asymmetry": 0.0}, "Sn4": {"Vzz_1e21_V_per_m2": 14.7, "asymmetry": 0.04}}}, "ground_state": {"method": "r²SCAN", "program": "dft", "energy_above_hull_meV_per_atom": 55, "magnetic_order": "none"}, "notes_on_the_results": {"notes": ["At Ca, a coarser mesh of k-points changes the gradient by 19%.", "At Y, Sn1, Sn2, Sn3 and Sn4, a coarser mesh of k-points may change the gradient by up to a quarter, or by 0.04 × 10²¹ V/m² where it is small."]}, "run_times": {"this_property": ["r²SCAN single point with electric field gradients (12 atoms, 588 k-points): 10 s on 16 vCPUs (AMD EPYC).", "r²SCAN single point with electric field gradients (12 atoms, 288 k-points): 26 s on 4 vCPUs (AMD EPYC).", "Together these used 4.4 vCPU-minutes."]}}